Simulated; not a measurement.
{"formula": "BiSbTe2S", "space_group": "R3m", "property": "relaxed structure and formation energy", "method": {"name": "r²SCAN+rVV10", "program": "dft", "known_error": "On layered crystals in our tests, it missed measured formation enthalpies by 0.08 eV per atom and volumes by 1.9% on average. Its competing phases and elements may have used one too. Put on one zero, their energies agreed within 0.13 meV per atom in nine of ten, but about one magnetic run in fifty ended in another state."}, "notes": ["The values with spin–orbit coupling rest on a further run, with no atom moved. All the others leave it out. In our tests on four compounds of Pb, formation energies lay 0.12 eV per atom below measured enthalpies on average without the coupling, and 0.03 below with it.", "The hull is built from a list of measured and predicted phases of these elements, in the same method. Most of those were relaxed by a learned potential and then loosely by DFT, which in a few left the potential's cell as it was.", "Without spin–orbit coupling, which lowers free atoms of Tl, Pb, Bi and Po, the cohesive energy is too high.", "A label such as Te1 counts that element's sites, in the structure's order.", "Our list of phases has no other structure of this formula, so none was compared.", "Its two gaps alone don't show whether spin–orbit coupling has inverted the bands.", "Without spin–orbit coupling, the gap in r²SCAN+rVV10 of a compound of Pb, Bi or Po can be far wider than the real one, as it is in PbTe and Bi₂Te₃.", "With spin–orbit coupling a gap in r²SCAN+rVV10 is usually too narrow, unless the bands are inverted, so it needn't be nearer the real one than the gap without."], "caution": "Some of these results are doubtful; see the notes after them.", "values": {"formation_energy_eV_per_atom": -0.262, "energy_above_hull_meV_per_atom": 5, "cohesive_energy_eV_per_atom": 2.95, "band_gap_eV": 0.46, "gap_is_direct": true, "least_direct_gap_eV": 0.46, "density_g_per_cm3": 6.63, "volume_Å3_per_atom": 30.94, "magnetic_order": "none", "formation_energy_with_spin_orbit_eV_per_atom": -0.213, "band_gap_with_spin_orbit_eV": 0.08, "least_direct_gap_with_spin_orbit_eV": 0.08, "dimensions_of_bonding": 2, "is_polar": true, "nearest_neighbours_Å": {"Sb–S": 2.94, "Sb–Te": 2.97, "Bi–S": 2.99, "Bi–Te": 3.02}, "neighbours": {"Bi": "3 S at 2.99 Å and 3 Te at 3.02 Å", "Sb": "3 S at 2.94 Å and 3 Te at 2.97 Å", "Te1": "3 Bi at 3.02 Å", "Te2": "3 Sb at 2.97 Å", "S": "3 Sb at 2.94 Å and 3 Bi at 2.99 Å"}, "lowest_mixture_of_other_formulas": [{"formula": "Bi2Te2S", "space_group": "R-3m", "share_of_atoms": 0.4, "formation_energy_eV_per_atom": -0.339, "structure_is_from": "the Materials Project"}, {"formula": "BiSb3Te6", "space_group": "Cm", "share_of_atoms": 0.4, "formation_energy_eV_per_atom": -0.167, "structure_is_from": "the Materials Project"}, {"formula": "Sb2S3", "space_group": "Pnma", "share_of_atoms": 0.2, "formation_energy_eV_per_atom": -0.319, "structure_is_from": "the Materials Project"}], "energy_above_that_mixture_meV_per_atom": 5}, "structure": {"cell": {"a": 4.206, "c": 30.29}, "sites": [["Bi", "3a", 0, 0, 0], ["Sb", "3a", 0, 0, 0.2211], ["Te", "3a", 0, 0, 0.3928], ["Te", "3a", 0, 0, 0.8311], ["S", "3a", 0, 0, 0.6092]], "relaxed_in": "r²SCAN+rVV10", "before_relaxation": {"source": "a calculated one, made by putting other elements into a structure from the Materials Project or the Crystallography Open Database and relaxing it with the learned potential PET-OMat", "space_group": "R3m", "cell": {"a": 4.258, "c": 33.208}, "sites": [["Bi", "3a", 0, 0, 0], ["Sb", "3a", 0, 0, 0.2321], ["Te", "3a", 0, 0, 0.3873], ["Te", "3a", 0, 0, 0.8471], ["S", "3a", 0, 0, 0.6141]]}}, "notes_on_the_results": {"notes": ["DFT reaches this structure both by itself and after a learned potential has taken the relaxation's first steps. No distortion of lower symmetry was looked for, except any that an order of spins or orbitals brings, so the crystal may be unstable against one.", "With a gap as narrow as this crystal's, r²SCAN+rVV10 can put the wrong valley lowest, as it does in Ge.", "The crystal's relaxation moved far from the starting structure.", "Through its 3 Te and 3 S, Bi shares edges with 6 Bi and 3 Sb, and corners with 3 Sb. Through its 3 Te and 3 S, Sb shares edges with 3 Bi and 6 Sb, and corners with 3 Bi.", "The strongest bonds, judged by their lengths, form layers, and the shortest contact between those is Te–Te at 4.00 Å.", "The formation energy is relative to rhombohedral Bi, rhombohedral Sb, trigonal Te and orthorhombic S₈.", "No moments survive from a start with parallel spins.", "The band gap is direct, at Γ."]}, "run_times": {"relaxation_and_ground_state": ["r²SCAN+rVV10 single point, 3 runs (5 atoms): from 5 s to 10 s (both of those: 64 k-points, spin-polarised) on 4 vCPUs, summing to 23 s.", "r²SCAN+rVV10 relaxation, 4 runs (5 atoms): from 5 s (64 k-points, 2 steps) to 51 s (121 k-points, 8 steps) on 4 vCPUs, summing to 82 s.", "r²SCAN+rVV10 single point with band energies, 2 runs (5 atoms, 169 k-points): 6 s (bands at 3 k-points) and 16 s (bands at 88 k-points) on 4 vCPUs (AMD EPYC).", "r²SCAN+rVV10+SOC single point with band energies, 2 runs (5 atoms, 100 k-points): 11 s (bands at 8 k-points) and 60 s (with a search for the band edges over many further k-points) on 4 vCPUs (Intel Xeon 6975P-C).", "Together these used 13 vCPU-minutes."]}}